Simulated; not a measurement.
{"formula": "ScMnB4", "space_group": "P6/mmm", "property": "Bader charges", "method": {"name": "r²SCAN, with Bader's analysis of the density", "program": "our DFT code", "known_error": "In our tests on over 100 crystals, our DFT code's and VASP's mean charges of an element differed by 0.01 e in the median, and by about 0.3 e at most, in perchlorates, where our DFT code's match a calculation with all the electrons."}, "notes": ["A Bader charge is not an oxidation state: in a salt it's usually smaller, and in an alloy it also counts how the atoms share the space.", "Our own script averages the atoms' charges, and gives any maximum of the density on a bond between two like atoms of a non-metal or metalloid to those atoms.", "Electrons between the atoms, as in an electride, count as an atom's unless the density has a maximum there.", "The remaining notes are on the crystal's structure and ground state.", "r²SCAN can give a metal moments that are too large, or that the real one lacks, and can choose the wrong order."], "values": {"mean_charges_e": {"Sc": 1.53, "Mn": 1.01, "B": -0.63}, "mean_basin_volumes_Å3": {"Sc": 9.2, "Mn": 8.7, "B": 8.8}}, "structure": {"cell": {"a": 3.061, "c": 6.512}, "sites": [["Sc", "1a", 0, 0, 0], ["Mn", "1b", 0, 0, 0.5], ["B", "4h", "1/3", "2/3", 0.2701]], "relaxed_in": "r²SCAN", "starting_structure": "a calculated one from the Open Quantum Materials Database"}, "ground_state": {"method": "r²SCAN", "program": "our DFT code", "energy_above_hull_meV_per_atom": 72, "magnetic_order": "ferromagnetic"}, "notes_on_the_results": {"notes": ["The remaining notes are on the crystal's structure and ground state.", "The crystal lies 72 meV per atom above another structure of this formula, one built by analogy with a form of ScFeB₄, in space group Pbam."]}, "run_times": {"this_property": ["Our DFT code, r²SCAN single point with Bader charges (6 atoms, 2,048 k-points, spin-polarised): 34 s on 4 vCPUs (Intel Xeon)."]}}